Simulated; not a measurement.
{"formula": "Cr2O5", "space_group": "P2_12_12_1", "property": "orbital make-up of the electronic states", "method": {"name": "r²SCAN+U (U = 1 eV on Cr), with Löwdin's projections of the states", "program": "our DFT code", "known_error": "In our tests on eleven compounds of Cr to Ni, VASP's U, which acts on other orbitals than our DFT code's, gave the d states 1 to 9 points more of the valence edge, in one made the lowest empty state another band's, and moved the d states' centre up by up to 0.4 eV and the anion's p down by up to 0.6 in the five where those were compared, while another choice of orbitals often changes a share by 10 to 60% of itself."}, "notes": ["Our DFT code projects the states on free atoms' orbitals, made orthogonal by Löwdin's method, and our own script averages over energy, so counts and shares are approximate.", "A shell's centre is the mean energy of the middle 80% of its filled states, over all its element's atoms, and its marks are the means around their 10% and 90% points. Its count includes its share of the bonds, so a formally empty shell has one too.", "What a shell has below the lowest energy that is counted, as in the 2s bands of N, O and F, is left out, so its count can be short.", "Energies are from the valence-band top, and states are counted down to −12 eV. A shell may have gaps between its marks, so its centre is a mean and needn't be a level. Weight in a distant band can pull a mark far out, and the centre too.", "The U lowers the filled states of the shell that it acts on and raises the empty ones, so these figures depend on its size.", "The shares of the highest filled and the lowest empty state are means over any states that are degenerate with them. Those within 0.3 eV can differ, since a flatter band nearby can outweigh that state.", "The rest of the states lies in shells that aren't named, such as most elements' outer s, or in no orbital, as between the atoms. Most metals' empty p shells aren't projected on, so their neighbours' counts and shares take in part of that weight.", "The remaining notes are on the crystal's structure and ground state.", "r²SCAN+U can choose the wrong magnetic order, or give one to a crystal that really has none."], "caution": "The crystal's structure or ground state is in some doubt; see the notes after the results.", "structure": {"cell": {"a": 4.854, "b": 8.609, "c": 9.212}, "sites": [["Cr", "4a", 0.1023, 0.03, 0.2798], ["Cr", "4a", 0.1166, 0.6573, 0.911], ["O", "4a", 0.038, 0.0089, 0.455], ["O", "4a", 0.0786, 0.3144, 0.5194], ["O", "4a", 0.1809, 0.1037, 0.7268], ["O", "4a", 0.1844, 0.5166, 0.3135], ["O", "4a", 0.2298, 0.2051, 0.259]], "relaxed_in": "r²SCAN+U (U = 1 eV on Cr)", "starting_structure": "a calculated one from the Materials Project"}, "values": {"filled_shells": {"Cr 3d": {"electrons_per_atom": 3.9, "centre_eV": -3.99, "lower_mark_eV": -5.6, "upper_mark_eV": -0.9}, "O 2p": {"electrons_per_atom": 4.7, "centre_eV": -3.25, "lower_mark_eV": -5.4, "upper_mark_eV": -1.2}}, "shares_within_0.3_eV_of_the_valence_band_top_percent": {"Cr 3d": 51, "O 2p": 43, "the rest": 5}, "shares_within_0.3_eV_of_the_conduction_band_bottom_percent": {"O 2p": 53, "Cr 3d": 43, "the rest": 4}, "shares_of_the_highest_filled_state_percent": {"Cr 3d": 50, "O 2p": 45, "the rest": 5}, "shares_of_the_lowest_empty_state_percent": {"O 2p": 57, "Cr 3d": 40, "the rest": 3}, "other_spins_edge_below_the_valence_band_top_eV": 1.06, "other_spins_edge_above_the_conduction_band_bottom_eV": 1.1, "top_and_bottom_have_opposite_spins": false}, "ground_state": {"method": "r²SCAN+U", "program": "our DFT code", "energy_above_hull_meV_per_atom": 60, "magnetic_order": "ferromagnetic", "kind_of_order_is_decided_in_this_method": false}, "notes_on_the_results": {"notes": ["The remaining notes are on the crystal's structure and ground state.", "The magnetic order is undecided, since the lowest states are too close to rank with confidence.", "The electrons with a U may settle in several states, and this is the lowest that a search found in this cell.", "In our tests on oxides of tetravalent or pentavalent Cr, so narrow a gap in r²SCAN with a U was typically a quarter of HSE06's. So it may be several times too narrow, though the only one that we could set against measurement was too wide."]}, "run_times": {"this_property": ["Our DFT code, r²SCAN+U single point with density of states (28 atoms, 96 k-points, 504-point k-mesh for the density of states, spin-polarised): 3.7 min on 16 vCPUs (AMD EPYC)."]}}